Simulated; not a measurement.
{"formula": "BaDy2CuO5", "space_group": "Pnma", "property": "relaxed structure and formation energy", "method": {"name": "r²SCAN", "program": "our DFT code", "known_error": "On compounds of trivalent lanthanides with 4f in the core in our tests, it missed measured volumes by 1.5% and five formation enthalpies by 0.1 eV per atom on average. Its competing phases and elements may have used any of our builds. Put on one zero, their energies agreed within 0.13 meV per atom in nine of ten, but about one magnetic run in fifty ended in another state."}, "notes": ["The hull is built from a list of measured and predicted phases of these elements, in the same method. Most of those were relaxed by a learned potential and then loosely by DFT, which in a few left the potential's cell as it was.", "A label such as Dy1 counts that element's sites, in the structure's order.", "The formation energy is relative to bcc Ba, hcp Dy (taken without spin, though weak 5d moments would lower that metal by about 20 meV per atom in r²SCAN with 4f frozen), fcc Cu and O₂ molecules.", "Our list of phases has no other structure of this formula, so none was compared.", "Dy is calculated as trivalent, with its 4f electrons held in the core, so their moment and levels are left out. Its PAW file is pslibrary's, regenerated with an added f projector that was set by agreement with VASP.", "Holding 4f in the core leaves false steps in formation energy from one lanthanide to the next. In our tests against measurement, and relative to La₂O₃, the sesquioxides in plain r²SCAN are bound too weakly by 0.4 eV for each Pr, 0.25 for Nd and 0.1 for Sm, and too strongly by up to 0.1 for Tb to Er and 0.2 for Tm. Gd's and Lu's, with 4f in the valence, are 0.15 and 0.2 too weak on that scale. The steps are smaller in alloys. The energy above the hull mostly cancels these steps. r²SCAN binds monovalent Cu in oxides too weakly against divalent Cu and the metal, by about 0.1 eV for each Cu atom in our test against measurement. So it makes Cu₂O unstable against CuO and Cu, though the real one is stable. A frozen 4f shell overstates the lanthanides' contraction. In our r²SCAN tests against measured cells, insulators' volumes were typically 2% too large with Pr or Nd and 1 to 2% too small with Dy to Tm, against 0.5% too large with Y, La or Lu.", "Its gap is called direct or indirect in the zone of the magnetic cell, which is twice as large as the crystal's primitive cell and folds its bands.", "r²SCAN can choose the wrong magnetic order, or give one to a crystal that really has none."], "caution": "Some of these results are doubtful; see the notes after them.", "structure": {"cell": {"a": 12.147, "b": 5.655, "c": 7.139}, "sites": [["Ba", "4c", 0.0949, 0.25, 0.0691], ["Dy", "4c", 0.2121, 0.25, 0.6148], ["Dy", "4c", 0.4257, 0.25, 0.8969], ["Cu", "4c", 0.3392, 0.25, 0.2837], ["O", "4c", 0.3998, 0.25, 0.5813], ["O", "8d", 0.0676, 0.5071, 0.6645], ["O", "8d", 0.2277, 0.0048, 0.3549]], "relaxed_in": "r²SCAN", "before_relaxation": {"source": "a measured one from the Crystallography Open Database", "space_group": "Pnma", "cell": {"a": 12.248, "b": 5.66, "c": 7.173}, "sites": [["Ba", "4c", 0.0955, 0.25, 0.0704], ["Dy", "4c", 0.2111, 0.25, 0.6158], ["Dy", "4c", 0.4259, 0.25, 0.8961], ["Cu", "4c", 0.3406, 0.25, 0.285], ["O", "4c", 0.4005, 0.25, 0.5683], ["O", "8d", 0.0643, 0.5044, 0.6628], ["O", "8d", 0.2338, 0.0038, 0.3352]]}}, "values": {"formation_energy_eV_per_atom": -3.02, "energy_above_hull_meV_per_atom": 0, "band_gap_eV": 1.59, "gap_is_direct": true, "least_direct_gap_eV": 1.59, "density_g_per_cm3": 8.21, "volume_Å3_per_atom": 13.62, "magnetic_order_without_4f_moments": "antiferromagnetic", "kind_of_order_is_decided_in_this_method": true, "net_moment_without_4f_moments_μB_per_formula_unit": 0.0, "dimensions_of_bonding": 3, "is_polar": false, "nearest_neighbours_Å": {"Cu–O": 1.97, "Dy–O": 2.27, "Ba–O": 2.6}, "neighbours": {"Ba": "11 O at 2.60 to 3.25 Å", "Dy1": "7 O at 2.29 to 2.36 Å", "Dy2": "7 O at 2.27 to 2.37 Å and 1 Cu at 2.95 Å", "Cu": "5 O (2 at 1.97, 2 at 2.00 and 1 at 2.25 Å) and 2 Dy at 2.82 and 2.95 Å [CuO₅ square pyramid]", "O1": "1 Cu at 2.25 Å, 2 Dy at 2.27 and 2.29 Å and 3 Ba (1 at 2.60 and 2 at 2.83 Å)", "O2 and O3": "1 Cu at 1.97 to 2.00 Å, 3 Dy at 2.30 to 2.37 Å and 2 Ba at 2.95 to 3.25 Å"}, "shortest_distances_of_other_pairs_Å": {"Ba–Cu": 3.28, "Dy–Dy": 3.29, "Ba–Dy": 3.54, "Ba–Ba": 3.78}, "lowest_mixture_of_other_formulas": [{"formula": "Dy2O3", "space_group": "Ia-3", "share_of_atoms": 0.463, "formation_energy_eV_per_atom": -3.911, "structure_is_from": "the Materials Project"}, {"formula": "Ba4DyCu3O9", "space_group": "Pm-3n", "share_of_atoms": 0.315, "formation_energy_eV_per_atom": -2.279, "structure_is_from": "Alexandria"}, {"formula": "Ba2DyCu3O6", "space_group": "P4/mmm", "share_of_atoms": 0.222, "formation_energy_eV_per_atom": -2.143, "structure_is_by_analogy": true}], "energy_above_that_mixture_meV_per_atom": -15}, "measured": ["Measured at an unlisted temperature: a = 12.248 Å, b = 5.660 Å and c = 7.173 Å (Kan et al., Journal of the European Ceramic Society 21, 2593, 2001; COD 1526528). The relaxed volume is 1.4% smaller. In the measured cell, the relaxed fractional coordinates put every atom within 0.16 Å of its measured place.", "Measured: volume 13.81 Å³/atom (diffraction).", "Measured: volume 13.73 Å³/atom (diffraction)."], "notes_on_the_results": {"notes": ["DFT reaches this structure both by itself and after a learned potential has taken the relaxation's first steps. No distortion of lower symmetry was looked for, except any that an order of spins or orbitals brings, so the crystal may be unstable against one.", "Through its 11 O, Ba shares faces with 2 Ba, 6 Dy and 3 Cu, edges with 3 Dy and 1 Cu, and corners with 6 Ba and 5 Dy. Through its 7 O, Dy1 shares faces with 3 Ba, 1 Dy and 1 Cu, edges with 1 Ba, 3 Dy and 2 Cu, and corners with 3 Ba and 4 Dy. Through its 7 O, Dy2 shares faces with 3 Ba and 1 Dy, edges with 2 Ba, 5 Dy and 1 Cu, and corners with 2 Ba and 5 Cu. Through its 5 O, Cu shares faces with 3 Ba and 1 Dy, edges with 1 Ba and 3 Dy, and corners with 5 Dy.", "The relaxed crystal is itself among the listed phases, one from the Materials Project, and the Materials Project or the COD lists a sample in its space group.", "Without a U, the gap in r²SCAN of a compound with moments on an open d shell can be several times too narrow."]}, "run_times": {"relaxation_and_ground_state": ["The learned potential PET-OMat, first guess at the structure, which DFT may not use (36 atoms): 8 s on 4 vCPUs (Intel Xeon).", "Our DFT code, r²SCAN single point, 9 runs (spin-polarised): from 15 s (36 atoms, 24 k-points, light settings) to 89 s (36 atoms, 96 k-points) on 16 vCPUs, summing to 6.7 min.", "Our DFT code, r²SCAN relaxation, 2 runs (36 atoms, spin-polarised, 5 steps): 28 s (24 k-points) and 67 s (40 k-points) on 16 vCPUs.", "Our DFT code, r²SCAN single point (36 atoms, 24 k-points, light settings): 22 s on 4 vCPUs (AMD EPYC).", "Our DFT code, r²SCAN single point, 14 runs (spin-polarised, light settings): from 10 s (36 atoms, 24 k-points) to 38 s (72 atoms, 16 k-points) on 16 vCPUs (AMD EPYC), summing to 5.1 min.", "Our DFT code, r²SCAN single point with band energies, 4 runs (72 atoms, 48 k-points, spin-polarised): from 2.1 min (bands at 15 k-points) to 7.6 min (bands at 34 k-points) on 16 vCPUs, summing to 17 min.", "Together these used 8.0 vCPU-hours."]}}